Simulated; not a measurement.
{"formula": "Ag2MgGeS4", "space_group": "I-4", "property": "point defect", "of": {"defect": "Ni on Mg's site"}, "method": {"name": "HSE06 supercell at one k-point, with the atoms held where r²SCAN left them after a search in PBEsol, and corrected for its size", "program": "VASP 6.6.1, with our DFT code for the band gap and the permittivities, and pydefect 0.10.1 for the correction", "known_error": "Twelve levels of V to Ni in five semiconductors, none an oxide or halide, lay 0.2 eV too near the valence band on average and up to 0.75."}, "notes": ["Charges from +4 to −2 were calculated, in a supercell of 48 atoms whose images lie 10.6 Å apart. There, at one mean-value k-point, away from Γ, VASP relaxed 32 defect structures with PBEsol, and then, with r²SCAN, the best at each charge that the defect held. A relaxation stops, often at its first step in the second functional, once it is predicted to gain under 4 meV more in the first or 8 meV in the second, and that gain is counted. One that runs out of steps may have up to 50 meV left. The size correction (after Kumagai and Oba) uses a static permittivity of 7.9 to 8.3 by axis.", "Where Ni has a partly filled d or f shell, its levels are less sure, since its structures and spins come from semilocal functionals, and a hybrid too can misplace such a shell.", "An electron that might trap itself beside it wasn't sought. Only the nearest neighbours are listed, so longer bonds may be left out.", "The remaining notes are on the crystal's structure and ground state.", "r²SCAN puts Cu's and Ag's filled d levels too high, so such a compound's gap is typically 0.6 to 1.1 eV too narrow, and can close."], "caution": "Some of these results are doubtful; see the notes after them.", "values": {"host_band_gap_eV": 2.43, "stable_charges": [0, -1], "transition_levels": [{"charges": "0/-1", "above_valence_band_eV": 1.96, "below_conduction_band_eV": 0.46}]}, "structure": {"cell": {"a": 5.754, "c": 10.812}, "sites": [["Ag", "2a", 0, 0, 0], ["Ag", "2c", 0, 0.5, 0.25], ["Mg", "2b", 0, 0, 0.5], ["Ge", "2d", 0, 0.5, 0.75], ["S", "8g", 0.217, 0.2689, 0.6314]], "relaxed_in": "r²SCAN", "starting_structure": "a calculated one, made by putting other elements into a structure from the Materials Project or the Crystallography Open Database and relaxing it with the learned potential PET-OMat"}, "ground_state": {"method": "r²SCAN", "program": "our DFT code", "energy_above_hull_meV_per_atom": 3, "magnetic_order": "none"}, "notes_on_the_results": {"notes": ["VASP then ran HSE06 on six of the defect's structures and on the perfect cell, with the atoms held. Those are the states that were stable in r²SCAN or might become so, with any other spin that lay lowest in PBEsol but that neither of the two could hold, and the hybrid hasn't tested any other charge. The valence-band top is the perfect cell's highest level, moved by r²SCAN's step from its k-point to the true top, and the gap of 2.4 eV is HSE06's by our DFT code.", "As the Fermi level rises through the gap, the defect's charge goes from 0 to −1. (0/−1) lies 1.96 eV above the valence-band top and 0.46 eV below the conduction-band bottom. No positive state was found to be stable in the gap (though the crossing (+1/0) lies only 0.08 eV inside the valence band).", "Counting from the valence-band top, the study from r²SCAN's energies, in the same gap, has (+1/0) at 0.54 eV; (0/−1) at 1.91 eV.", "At a charge of 0, with two unpaired electrons and 84% of the atoms' spin on one Ni, it has 4 S at 2.26 to 2.30 Å, where Mg had 4 S at 2.44 Å. At a charge of −1, with one unpaired electron and 92% of the atoms' spin on one Ni, it has 4 S at 2.25 Å, where Mg had 4 S at 2.44 Å.", "In HSE06 some of the charge is in a band at a charge of +4, so that state is left out.", "HSE06 often makes so wide a gap too narrow, by a few tenths of an eV or, in the widest, by over 2 eV, so levels may lie further from one edge or both than is given, and one just inside the true gap may be missed."]}, "run_times": {"this_property": ["Our DFT code, r²SCAN single point (8 atoms, 4×4×4 k-mesh): 7 s on 4 vCPUs (AMD EPYC).", "Our DFT code, HSE06 single point with band energies (8 atoms, 4×4×4 k-mesh, bands at 1 k-point): 36 s on 16 vCPUs (AMD EPYC).", "Our DFT code, r²SCAN single point with band energies (8 atoms, 5×5×5 k-mesh, bands at 4 k-points): 7 s on 4 vCPUs (AMD EPYC).", "Our DFT code, r²SCAN DFPT Γ-point phonons, permittivity and Born charges with their ground state (8 atoms, 75 k-points, further k-points of its own for the field's response): 33 s on 16 vCPUs (AMD EPYC).", "pydefect, finite-size charge corrections, 41 runs: 2 to 3 s each on 4 vCPUs, summing to 91 s.", "Its runs, timed or not, include those on the perfect crystal, and the semilocal search for the defect's structures."]}}